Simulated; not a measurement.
{"formula": "Ba4Gd2Cd3S10", "space_group": "Cmc2_1", "property": "band gap and magnetic moments under pressure", "method": {"name": "r²SCAN+rVV10, from cells of slightly less and more volume with the shape and atoms relaxed, at 0 K", "program": "dft", "known_error": "In our tests of r²SCAN on nine mostly stiff crystals without moments, the gap's dE/d ln V was on average 1.0 eV from the measured one and its dE/dP 7 meV per GPa, though a soft crystal's error per GPa can be many times that, and those tests say nothing of a magnet's slopes."}, "notes": ["The remaining notes are on the crystal's structure and ground state.", "The gap in r²SCAN+rVV10 is typically 20 to 30% too narrow, by our tests.", "r²SCAN+rVV10 can choose the wrong magnetic order, or give one to a crystal that really has none."], "caution": "The crystal's structure or ground state is in some doubt; see the notes after the results.", "values": {"gap_slope_with_pressure_meV_per_GPa": -69.9, "gap_slope_with_log_volume_eV": 3.59, "least_direct_gap_slope_with_log_volume_eV": 2.3, "log_moment_slope_with_log_volume": 0.01, "hydrostatic_bulk_modulus_GPa": 51.3}, "structure": {"cell": {"a": 4.17, "b": 17.93, "c": 26.639}, "sites": [["Ba", "4a", 0, 0.0757, 0], ["Ba", "4a", 0, 0.0971, 0.1822], ["Ba", "4a", 0, 0.3369, 0.9538], ["Ba", "4a", 0, 0.3397, 0.2349], ["Gd", "4a", 0, 0.004, 0.3432], ["Gd", "4a", 0, 0.4196, 0.0974], ["Cd", "4a", 0, 0.2813, 0.5748], ["Cd", "4a", 0, 0.3369, 0.8052], ["Cd", "4a", 0, 0.3435, 0.3874], ["S", "4a", 0, 0.076, 0.6653], ["S", "4a", 0, 0.0917, 0.5272], ["S", "4a", 0, 0.1523, 0.8332], ["S", "4a", 0, 0.1578, 0.3617], ["S", "4a", 0, 0.2662, 0.1116], ["S", "4a", 0, 0.2865, 0.7207], ["S", "4a", 0, 0.2926, 0.4752], ["S", "4a", 0, 0.4265, 0.5902], ["S", "4a", 0, 0.4819, 0.7758], ["S", "4a", 0, 0.4888, 0.4145]], "relaxed_in": "r²SCAN+rVV10", "starting_structure": "a calculated one from the Materials Project"}, "ground_state": {"method": "r²SCAN+rVV10", "program": "dft", "energy_above_hull_meV_per_atom": 7, "band_gap_eV": 2.16, "magnetic_order": "antiferromagnetic", "kind_of_order_is_decided_in_this_method": false}, "notes_on_the_results": {"notes": ["With 2% less and more volume (steps of 0.02 in ln V), and the shape and atoms relaxed, in the same magnetic order, the pressure changes by +1.08 and −0.98 GPa, which is a bulk modulus of 51.3 GPa. Each 1% of volume changes a by 0.23%, b by 0.43% and c by 0.34%.", "The r²SCAN+rVV10 gap changes by −74 meV when squeezed and by +70 meV when stretched, so dE/d ln V is 3.59 eV and dE/dP is −69.9 meV per GPa.", "The least direct gap changes by −48 meV when squeezed and by +44 meV when stretched, so its dE/d ln V is 2.30 eV and its dE/dP is −44.7 meV per GPa.", "The integral of the spin density's size, which is 0.75 μB per atom, changes by −0.02% when squeezed and by +0.02% when stretched, so d ln m/d ln V is 0.01.", "The remaining notes are on the crystal's structure and ground state.", "The magnetic order is undecided, since the lowest states are too close to rank with confidence."]}, "run_times": {"this_property": ["r²SCAN+rVV10 relaxation in a fixed cell, 9 runs (76 atoms, 24 k-points, spin-polarised): from 4.0 min to 11 min (both of those: 4 steps) on 16 vCPUs, summing to 70 min.", "r²SCAN+rVV10 single point with band energies, 3 runs (76 atoms, 24 k-points, bands at 28 k-points, spin-polarised): 3.5 to 10 min each on 16 vCPUs, summing to 21 min.", "Together these used 24 vCPU-hours."]}}